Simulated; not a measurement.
{"formula": "TiGeO4", "space_group": "Cmmm", "property": "large polarons", "method": {"name": "r²SCAN, by Fröhlich's model and Feynman's solution of it, from the band masses, the Born charges and the vibrations at Γ", "program": "dft", "known_error": "In our tests on six simple semiconductors and halides, the electrons' coupling lay within 20% of the value that follows from measurements in five (listed by Devreese, arXiv:cond-mat/0004497) and was half of it in CuCl (whose measured phonon we took from memory), and holes, edges of d or f bands and compounds of Pb, Bi or Po weren't tested."}, "notes": ["Masses are in electron masses, at the polar phonons' energy from each band edge, and α is the Fröhlich coupling. The model leaves out short-range forces, which can trap a carrier whatever its α.", "The remaining notes are on the crystal's structure and ground state.", "The gap in r²SCAN is typically 20 to 30% too narrow, by our tests."], "caution": "Some of these results are doubtful; see the notes after them.", "structure": {"cell": {"a": 6.384, "b": 6.42, "c": 2.894}, "sites": [["Ti", "2a", 0, 0, 0], ["Ge", "2c", 0.5, 0, 0.5], ["O", "4h", 0.2002, 0, 0.5], ["O", "4i", 0, 0.3098, 0]], "relaxed_in": "r²SCAN", "starting_structure": "a calculated one, made by putting other elements into a structure from the Materials Project or the Crystallography Open Database and relaxing it with the learned potential PET-OMat"}, "values": {"electron_frohlich_coupling": 1.79, "electron_polaron_binding_meV": 153, "electron_polaron_mass_m_e": 0.95, "hole_frohlich_coupling": 2.81, "hole_polaron_binding_meV": 243, "hole_polaron_mass_m_e": 3.0, "mean_longitudinal_polar_phonon_meV": 83}, "ground_state": {"method": "r²SCAN", "program": "dft", "energy_above_hull_meV_per_atom": 15, "magnetic_order": "none"}, "notes_on_the_results": {"notes": ["ε∞ is 5.38 and ε₀ is 56.1, and 1/ε∞ − 1/ε₀, as a mean over directions, is 0.165. The longitudinal polar modes that screen most lie between 57 and 100 meV.", "Electrons, at Γ: the conductivity mass is 0.67, and α uses ⟨√m⟩² = 0.69. Summed over the polar modes, α is 1.79, and with a mean phonon of 83 meV the length √(ħ/2mω) is 8.1 Å. The polaron is bound by 153 meV, and its mass is 0.95.", "Holes, at Γ: the conductivity mass is 1.7, and α uses ⟨√m⟩² = 1.7. Summed over the polar modes, α is 2.81, and with a mean phonon of 83 meV the length √(ħ/2mω) is 5.2 Å. The polaron is bound by 243 meV, and its mass is 3.0. So heavy a carrier, with so short a length, may really be a small polaron, which this model doesn't describe."]}, "run_times": {"this_property": ["r²SCAN DFPT Γ-point phonons, permittivity and Born charges with their ground state (6 atoms, 252 k-points, further k-points of its own for the field's response): 43 s on 4 vCPUs (Intel Xeon 6975P-C).", "r²SCAN DFPT Γ-point phonons with their ground state (6 atoms, 1,000 k-points): 91 s on 4 vCPUs (Intel Xeon Platinum 8488C).", "r²SCAN single point with band energies (6 atoms, 144 k-points, bands at 56 k-points): 4 s on 4 vCPUs (AMD EPYC).", "Together these used 9.2 vCPU-minutes."]}}